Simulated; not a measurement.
{"subject": "A step of wet etching: the Si–H bond of Si(OSiH₃)(SiH₃)₂–H, attacked in water by NH₂O⁻, with 3 further water molecules", "context": "The cluster is a free molecule that stands for one site of silicon's native oxide, with no lattice to hold it. The etchant is met in alkalis with hydroxylamine. Clusters and etchants are crossed systematically, so this needn't be a workable etch, and one step's rate isn't a film's etch rate.", "cluster_smiles": "[SiH3]O[Si:1]([SiH3])([SiH3])[H:2]", "etchant_smiles": "[O-:3]N", "numbered_atoms": "1 is the centre, 2 leaves it, and 3 or an atom like it attacks. Protons on N, O, S and halogens are free to move, so the names are of the starting forms.", "total_charge": -1, "method": {"search": "A learned potential (OrbMol-v2), with a correction for the solvent that we fitted to DFT, searched at random for the complexes, intermediates and saddles, with protons passing directly or by way of the other molecules. It kept only paths on which the named etchant breaks the named bond, though a water may bind the centre too, and which leave the cluster's other bonds whole. So an attack by another of the molecules, on another bond or on a capping group may be faster. Most of that search ran on a quicker network that we taught to copy the potential, which then refined the lowest. All structures are closed shells, so no path by way of radicals, or of the solid's own electrons and holes, was searched.", "structures_and_vibrations": "B3LYP-D4 in PySCF, in a C-PCM continuum of water with SMD's radii (but at least 2 Å for metals), then converged the lowest candidates, followed each saddle downhill to both its ends by relaxations in short steps, and gave the vibrations, by differences of its forces. Its basis is def2-SVP on H to F, and def2-TZVP on heavier atoms without the main groups' f functions, with diffuse functions on N, chalcogens and halogens. Every structure, vibration and energy here is from DFT or beyond. ", "energies": "Final energies are single points by PySCF, in the def2-TZVPD basis with density fitting, in SMD's continuum of water at 25 °C, with SMD18's radii for Br and I and at least 2 Å for each metal. Elements past Kr have def2's scalar-relativistic core potentials, and there is no other relativity, no spin–orbit coupling and no counterpoise correction. The second continuum is C-PCM, with 1.2 times the van der Waals radii (1.32 Å for H, and at least 2.4 Å for metals) and no surface tensions. The values in a vacuum are on the same structures. There most ions with two or more negative charges don't bind their last electrons, which only the basis holds in. CCSD(T) is a composite estimate of its basis limit in a vacuum, with ωB97M-V's solvation energy added: Hartree–Fock in quadruple zeta, MP2's correlation extrapolated from triple and quadruple zeta (both by PySCF), and Psi4's DLPNO-CCSD(T) less its local MP2 in triple zeta, with its normal cut-offs, but for a tight one on pairs and looser ones on triples. The bases are jun-cc-pV(n+d)Z for H, B to F and Al to Cl, cc-pwCVnZ for the d block, and aug-cc-pwCVnZ less its highest diffuse shell for the heavier p block, with core potentials from Cu on. The d block's outer cores and the heavier p block's d shells are correlated, and other cores are frozen. On 14 small reactions of ours, the local approximation was 0.014 eV (0.6% of their mean size) from canonical CCSD(T) on average, and at most 0.04 eV (3%), and bound every complex a little too weakly.", "charges_and_bond_orders": "Charges, Wiberg's bond orders (both in intrinsic atomic orbitals) and frontier levels are ωB97M-V's in SMD. Atoms are numbered by their lines in that point's own structure, and angles are in degrees.", "free_energies": "A free energy adds to each method's energy the zero-point and thermal terms of a rigid rotor and harmonic oscillator, with Grimme's free-rotor entropy for soft modes, at 1 mol/L. Each state is the lowest arrangement that was found for it, with no symmetry number or entropy of conformers, so values are for one bond. Changes of conformer and of hydrogen bonds, the moves of protons away from an intermediate's centre or within the reactants' and products' complexes, and a metal's uptake of water are all taken to be fast.", "barriers_and_rates": "The barrier is the largest rise in free energy along the path, from the separate reactants, their complex, or any intermediate that is reached before that rise's top. B3LYP-D4, with estimated thermal terms, judges which minima off the path are so reached. But where such a minimum seemed deep enough to raise the barrier, and its way in lay within about 30 kJ/mol of that top, ωB97M-V at 25 °C settles it for all methods. Every method's barrier is along the path that is lowest by ωB97M-V, which needn't be its own lowest. Rates are Eyring's, with no tunnelling or recrossing. The continuum is that of pure water at 25 °C at every temperature, which is a rough stand-in for a hot or concentrated bath, and its own entropy is counted in the energy. Bringing molecules together costs a gas's entropy here, so a barrier from the separate reactants probably grows too fast with temperature, by roughly 15 kJ/mol in 100 K, and these rates give no reliable activation energy."}, "known_errors": "These calculations missed their check against measurements, in every method. On 31 measured rates of molecules in water, ωB97M-V's barriers are 13 kJ/mol (17%) off on average, which is over a hundredfold in rate. It orders 49 of 53 clearly different pairs of molecules' rates rightly, but its differences are about as far off as the measured ones are large. Against 19 etch rates of Si, Ge and their compounds, each taken as one site's barrier, it's 27 kJ/mol (30%) off, and orders only 16 of 21 clear pairs rightly, so it doesn't predict selectivities. Its 22 activation energies are 30 kJ/mol (51%) too low on average. No molecule tested an oxidation, fluoride's attack on Si, or any bond of Si or Ge but Si–O, and nothing tested HfO₂, ZrO₂, a low-k film or any III–V compound but AlN. For Si–Si and Si–H bonds, ωB97M-V's barriers are 4 kJ/mol (5%) off on average against five etch rates of silicon, in baths with no oxidant. In our own tests, three new searches in place of the one, with an earlier and less thorough way of following them up, moved 102 barriers by 4 kJ/mol (6%) on average, 13 of them by over 10, and by at most 26. Converging and vibrating the structures again in a triple-zeta basis on every atom moved 21 smaller cases' barriers by 1.2 kJ/mol (1.4%) on average, and by at most 4. The forces leave out the grid's response. Adding it, on a finer grid, moved 34 structures' free energies by 0.3 kJ/mol on average (0.4% of a typical barrier), and by at most 3.", "separate_reactants": {"about": "The zero of every level is the cluster alone at 1 mol/L, and the etchant together with its waters at 1 mol/L, each in the continuum. The etchant's waters are arranged as in a further search, for forms with fewer hydrogen bonds, whose softer vibrations lower the free energy. ", "cluster": {"centre": "Si3", "centre's_charge": 0.69, "centre's_neighbours": [{"atoms": "Si3–H9", "group": "H, which leaves", "length_ang": 1.487, "bond_order": 0.92, "charge": -0.14}, {"atoms": "Si3–O2", "group": "O(Si)", "length_ang": 1.66, "bond_order": 0.72, "charge": -1.01, "hydrogen_bonds_accepted": 0, "angle_from_the_leaving_atom": 107}, {"atoms": "Si3–Si4", "group": "SiH₃", "length_ang": 2.354, "bond_order": 0.96, "charge": 0.35, "angle_from_the_leaving_atom": 109}, {"atoms": "Si3–Si5", "group": "SiH₃", "length_ang": 2.353, "bond_order": 0.96, "charge": 0.36, "angle_from_the_leaving_atom": 110}], "highest_filled_eV": -9.36, "lowest_empty_eV": 0.817}, "etchant_with_its_waters": {"molecules": "H₂NO⁻ + 3 H₂O", "highest_filled_eV": -8.154, "imaginary_modes_counted_as_real_per_cm": ["20i"]}}, "mechanism": "associative: the centre takes a new group, and the bond breaks afterwards", "lowest_path_found": [{"point": "saddle 1", "what": "Between the two ends of its descents, Si3–O7 forms and H25 moves from O7 to O10.", "unstable_mode_per_cm": "256i", "that_mode_mostly_changes": ["O10–H25", "O7–H25"], "free_energy_at_25_C_kJ_per_mol": {"ωB97M-V": 19.5, "PBE0-D3(BJ)": 21.1, "r²SCAN-D4": 19.1, "LC-ωPBE-D3(BJ)": 22.7, "ωB97M-V in C-PCM": 19.3}, "energy_without_thermal_terms_by_ωB97M-V_kJ_per_mol": -43.7, "centre": "Si3", "centre's_charge": 0.67, "centre's_neighbours": [{"atoms": "Si3–H6", "group": "H, which leaves", "length_ang": 1.482, "bond_order": 0.92, "charge": -0.15}, {"atoms": "Si3–O2", "group": "O(Si)", "length_ang": 1.7, "bond_order": 0.63, "charge": -1.03, "hydrogen_bonds_accepted": 0, "angle_from_the_leaving_atom": 101}, {"atoms": "Si3–Si4", "group": "SiH₃", "length_ang": 2.345, "bond_order": 0.96, "charge": 0.35, "angle_from_the_leaving_atom": 114}, {"atoms": "Si3–Si5", "group": "SiH₃", "length_ang": 2.338, "bond_order": 0.96, "charge": 0.37, "angle_from_the_leaving_atom": 114}, {"atoms": "Si3–O7", "group": "OH(N)", "length_ang": 2.465, "bond_order": 0.14, "charge": -0.55, "hydrogen_bonds_accepted": 0, "angle_from_the_leaving_atom": 76}], "other_changing_bonds": [{"atoms": "O7–H25", "length_ang": 1.129, "bond_order": 0.51}, {"atoms": "O10–H25", "length_ang": 1.313, "bond_order": 0.35}], "other_imaginary_modes_counted_as_real_per_cm": ["17i"]}, {"point": "intermediate 1", "what": "an adduct", "molecules": "Si₄H₁₂NO₂⁻ + 3 H₂O", "free_energy_at_25_C_kJ_per_mol": {"ωB97M-V": -18.5, "PBE0-D3(BJ)": -10.6, "r²SCAN-D4": -13.6, "LC-ωPBE-D3(BJ)": -10.5, "ωB97M-V in C-PCM": -17.1}, "energy_without_thermal_terms_by_ωB97M-V_kJ_per_mol": -90.0, "centre": "Si3", "centre's_charge": 0.71, "centre's_neighbours": [{"atoms": "Si3–H6", "group": "H, which leaves", "length_ang": 1.501, "bond_order": 0.87, "charge": -0.19}, {"atoms": "Si3–O2", "group": "O(Si)", "length_ang": 1.812, "bond_order": 0.48, "charge": -1.05, "hydrogen_bonds_accepted": 0, "angle_from_the_leaving_atom": 93}, {"atoms": "Si3–Si4", "group": "SiH₃", "length_ang": 2.356, "bond_order": 0.94, "charge": 0.31, "angle_from_the_leaving_atom": 118}, {"atoms": "Si3–Si5", "group": "SiH₃", "length_ang": 2.355, "bond_order": 0.93, "charge": 0.33, "angle_from_the_leaving_atom": 124}, {"atoms": "Si3–O7", "group": "O(N)", "length_ang": 1.9, "bond_order": 0.43, "charge": -0.6, "hydrogen_bonds_accepted": 2, "angle_from_the_leaving_atom": 87}]}, {"point": "saddle 2", "what": "Between the two ends of its descents, Si3–H6 breaks and H27 moves from O11 to H6.", "unstable_mode_per_cm": "402i", "that_mode_mostly_changes": ["O11–H27", "H6–H27"], "free_energy_at_25_C_kJ_per_mol": {"ωB97M-V": 54.3, "PBE0-D3(BJ)": 51.8, "r²SCAN-D4": 43.3, "LC-ωPBE-D3(BJ)": 56.3, "ωB97M-V in C-PCM": 59.8}, "energy_without_thermal_terms_by_ωB97M-V_kJ_per_mol": -7.5, "centre": "Si3", "centre's_charge": 1.0, "centre's_neighbours": [{"atoms": "Si3–H6", "group": "H₂, which leaves", "length_ang": 2.234, "bond_order": 0.11, "charge": -0.28}, {"atoms": "Si3–O2", "group": "O(Si)", "length_ang": 1.66, "bond_order": 0.7, "charge": -1.0, "hydrogen_bonds_accepted": 0, "angle_from_the_leaving_atom": 83}, {"atoms": "Si3–Si4", "group": "SiH₃", "length_ang": 2.344, "bond_order": 0.92, "charge": 0.32, "angle_from_the_leaving_atom": 73}, {"atoms": "Si3–Si5", "group": "SiH₃", "length_ang": 2.341, "bond_order": 0.94, "charge": 0.36, "angle_from_the_leaving_atom": 71}, {"atoms": "Si3–O7", "group": "O(N)", "length_ang": 1.699, "bond_order": 0.66, "charge": -0.65, "hydrogen_bonds_accepted": 0, "angle_from_the_leaving_atom": 172}], "other_changing_bonds": [{"atoms": "H6–H27", "length_ang": 0.937, "bond_order": 0.58}, {"atoms": "O11–H27", "length_ang": 1.356, "bond_order": 0.32}]}, {"point": "the products' complex", "molecules": "Si₄H₁₂NO₃⁻ + H₂ + 2 H₂O", "free_energy_at_25_C_kJ_per_mol": {"ωB97M-V": -74.4, "PBE0-D3(BJ)": -56.9, "r²SCAN-D4": -71.2, "LC-ωPBE-D3(BJ)": -61.9, "ωB97M-V in C-PCM": -80.6}, "energy_without_thermal_terms_by_ωB97M-V_kJ_per_mol": -130.8, "centre": "Si3", "centre's_charge": 1.12, "centre's_neighbours": [{"atoms": "Si3–H6", "group": "H₂, which leaves", "length_ang": 3.849, "bond_order": 0, "charge": -0.01}, {"atoms": "Si3–O2", "group": "O(Si)", "length_ang": 1.801, "bond_order": 0.49, "charge": -1.05, "hydrogen_bonds_accepted": 0}, {"atoms": "Si3–Si4", "group": "SiH₃", "length_ang": 2.373, "bond_order": 0.88, "charge": 0.29}, {"atoms": "Si3–Si5", "group": "SiH₃", "length_ang": 2.369, "bond_order": 0.88, "charge": 0.25}, {"atoms": "Si3–O7", "group": "O(N)", "length_ang": 1.815, "bond_order": 0.52, "charge": -0.68, "hydrogen_bonds_accepted": 0}, {"atoms": "Si3–O11", "group": "OH", "length_ang": 1.71, "bond_order": 0.66, "charge": -0.88, "hydrogen_bonds_accepted": 1}]}], "barrier": {"at_25_C_kJ_per_mol": {"ωB97M-V": 72.9, "PBE0-D3(BJ)": 62.5, "r²SCAN-D4": 56.9, "LC-ωPBE-D3(BJ)": 66.8, "ωB97M-V in C-PCM": 76.9}, "range_over_the_methods_kJ_per_mol": 20.0, "that_range_as_percent_of_ωB97M-V's_barrier": 27, "by_ωB97M-V_it_runs": "from intermediate 1 to saddle 2", "its_parts_by_ωB97M-V_kJ_per_mol": {"energy_in_a_vacuum": 128.8, "the_continuum": -46.3, "zero_point_energy": -14.2, "thermal_enthalpy": -1.9, "minus_T_times_entropy": 6.4}, "the_same_rise_by_the_structures'_B3LYP-D4_kJ_per_mol": 61.0}, "rates": [{"celsius": 25, "barrier_by_ωB97M-V_kJ_per_mol": 72.9, "log10_of_the_rate_per_second_with_1_mol_per_L_of_etchant": {"ωB97M-V": 0.0, "PBE0-D3(BJ)": 1.8, "r²SCAN-D4": 2.8, "LC-ωPBE-D3(BJ)": 1.1, "ωB97M-V in C-PCM": -0.7}, "log10_of_the_dilute_rate_constant_from_the_separate_reactants_by_ωB97M-V_L_per_mol_s": 3.3}, {"celsius": 80, "barrier_by_ωB97M-V_kJ_per_mol": 73.6, "log10_of_the_rate_per_second_with_1_mol_per_L_of_etchant": {"ωB97M-V": 2.0, "PBE0-D3(BJ)": 3.5, "r²SCAN-D4": 4.3, "LC-ωPBE-D3(BJ)": 2.9, "ωB97M-V in C-PCM": 1.4}}], "no_reactants'_complex": "By ωB97M-V at 25 °C, the lowest that was found lies above both the separate reactants and a saddle or held point that leads on from it, so it's left out, and the path starts from the separate reactants.", "another_path": {"mechanism": "associative: the centre takes a new group, and the bond breaks afterwards", "points": ["saddle 1", "intermediate 1", {"point": "saddle 3", "what": "Between the two ends of its descents, Si3–O10 forms and H22 moves from O10 to N8.", "unstable_mode_per_cm": "927i", "that_mode_mostly_changes": ["O10–H22", "N8–H22"], "free_energy_at_25_C_kJ_per_mol": {"ωB97M-V": 40.1, "PBE0-D3(BJ)": 43.9, "r²SCAN-D4": 36.4, "LC-ωPBE-D3(BJ)": 46.8, "ωB97M-V in C-PCM": 38.4}, "energy_without_thermal_terms_by_ωB97M-V_kJ_per_mol": -37.6, "centre": "Si3", "centre's_charge": 0.86, "centre's_neighbours": [{"atoms": "Si3–H6", "group": "H, which leaves", "length_ang": 1.535, "bond_order": 0.77, "charge": -0.28}, {"atoms": "Si3–O2", "group": "O(Si)", "length_ang": 1.827, "bond_order": 0.46, "charge": -1.01, "hydrogen_bonds_accepted": 1, "angle_from_the_leaving_atom": 173}, {"atoms": "Si3–Si4", "group": "SiH₃", "length_ang": 2.412, "bond_order": 0.83, "charge": 0.22, "angle_from_the_leaving_atom": 93}, {"atoms": "Si3–Si5", "group": "SiH₃", "length_ang": 2.415, "bond_order": 0.82, "charge": 0.21, "angle_from_the_leaving_atom": 91}, {"atoms": "Si3–O7", "group": "O(N)", "length_ang": 1.915, "bond_order": 0.4, "charge": -0.61, "hydrogen_bonds_accepted": 1, "angle_from_the_leaving_atom": 89}, {"atoms": "Si3–O10", "group": "OH₂", "length_ang": 1.937, "bond_order": 0.38, "charge": -0.81, "hydrogen_bonds_accepted": 0, "angle_from_the_leaving_atom": 86}], "other_changing_bonds": [{"atoms": "N8–H22", "length_ang": 1.287, "bond_order": 0.43}, {"atoms": "O10–H22", "length_ang": 1.203, "bond_order": 0.43}]}, {"point": "intermediate 2", "what": "an adduct", "molecules": "Si₄H₁₄NO₃⁻ + 2 H₂O", "free_energy_at_25_C_kJ_per_mol": {"ωB97M-V": 30.0, "PBE0-D3(BJ)": 36.3, "r²SCAN-D4": 31.4, "LC-ωPBE-D3(BJ)": 42.8, "ωB97M-V in C-PCM": 22.8}, "energy_without_thermal_terms_by_ωB97M-V_kJ_per_mol": -55.8, "centre": "Si3", "centre's_charge": 0.96, "centre's_neighbours": [{"atoms": "Si3–H6", "group": "H, which leaves", "length_ang": 1.54, "bond_order": 0.76, "charge": -0.28}, {"atoms": "Si3–O2", "group": "O(Si)", "length_ang": 1.795, "bond_order": 0.47, "charge": -1.02, "hydrogen_bonds_accepted": 0, "angle_from_the_leaving_atom": 171}, {"atoms": "Si3–Si4", "group": "SiH₃", "length_ang": 2.454, "bond_order": 0.77, "charge": 0.17, "angle_from_the_leaving_atom": 92}, {"atoms": "Si3–Si5", "group": "SiH₃", "length_ang": 2.438, "bond_order": 0.78, "charge": 0.15, "angle_from_the_leaving_atom": 90}, {"atoms": "Si3–O7", "group": "O(N)", "length_ang": 1.935, "bond_order": 0.39, "charge": -0.66, "hydrogen_bonds_accepted": 0, "angle_from_the_leaving_atom": 83}, {"atoms": "Si3–O9", "group": "OH", "length_ang": 1.81, "bond_order": 0.48, "charge": -0.89, "hydrogen_bonds_accepted": 1, "angle_from_the_leaving_atom": 92}]}, {"point": "saddle 4", "what": "Between the two ends of its descents, Si3–H6 breaks and H22 moves from N8 to H6.", "unstable_mode_per_cm": "1012i", "that_mode_mostly_changes": ["N8–H22", "H6–H22"], "free_energy_at_25_C_kJ_per_mol": {"ωB97M-V": 54.5, "PBE0-D3(BJ)": 53.4, "r²SCAN-D4": 39.4, "LC-ωPBE-D3(BJ)": 63.4, "ωB97M-V in C-PCM": 51.0}, "energy_without_thermal_terms_by_ωB97M-V_kJ_per_mol": -22.2, "centre": "Si3", "centre's_charge": 1.04, "centre's_neighbours": [{"atoms": "Si3–H6", "group": "H₂, which leaves", "length_ang": 1.859, "bond_order": 0.34, "charge": -0.25}, {"atoms": "Si3–O2", "group": "O(Si)", "length_ang": 1.73, "bond_order": 0.57, "charge": -1.03, "hydrogen_bonds_accepted": 0, "angle_from_the_leaving_atom": 172}, {"atoms": "Si3–Si4", "group": "SiH₃", "length_ang": 2.437, "bond_order": 0.79, "charge": 0.2, "angle_from_the_leaving_atom": 86}, {"atoms": "Si3–Si5", "group": "SiH₃", "length_ang": 2.411, "bond_order": 0.81, "charge": 0.2, "angle_from_the_leaving_atom": 85}, {"atoms": "Si3–O7", "group": "O(N)", "length_ang": 1.877, "bond_order": 0.44, "charge": -0.6, "hydrogen_bonds_accepted": 1, "angle_from_the_leaving_atom": 82}, {"atoms": "Si3–O11", "group": "OH", "length_ang": 1.789, "bond_order": 0.52, "charge": -0.89, "hydrogen_bonds_accepted": 1, "angle_from_the_leaving_atom": 87}], "other_changing_bonds": [{"atoms": "H6–H22", "length_ang": 1.024, "bond_order": 0.4}, {"atoms": "N8–H22", "length_ang": 1.291, "bond_order": 0.44}]}, "the products' complex"], "barrier_at_25_C_kJ_per_mol": {"ωB97M-V": 73.1, "PBE0-D3(BJ)": 64.0, "r²SCAN-D4": 52.9, "LC-ωPBE-D3(BJ)": 73.9, "ωB97M-V in C-PCM": 68.1}}, "net_reaction": {"about": "That bond's reaction with the neutral reagent, between separate molecules in the continuum with no explicit water, each at 1 mol/L but for water, which is pure. Against eight measured equilibria, ωB97M-V's net reactions are 28 kJ/mol (109%) too favourable for the four in which HF replaces a borate's OH, and 6 (47%) off on average for the rest.", "smiles": "NO + [SiH3]O[SiH]([SiH3])[SiH3] >> NO[Si]([SiH3])([SiH3])O[SiH3] + [H][H]", "free_energy_at_25_C_kJ_per_mol": {"ωB97M-V": -66.4, "PBE0-D3(BJ)": -56.1, "r²SCAN-D4": -70.3, "LC-ωPBE-D3(BJ)": -59.9, "CCSD(T)": -65.7, "ωB97M-V in C-PCM": -70.9}, "energy_without_thermal_terms_by_ωB97M-V_kJ_per_mol": -66.1}, "other_saddles_or_held_points": {"about": "These are the structures' own B3LYP-D4 energies, with no thermal terms, above the separate reactants. None is on the paths above.", "list": [{"between": ["intermediate 2", "an adduct"], "is_a_saddle": true, "energy_kJ_per_mol": -14.3, "changing_bonds_ang": ["Si–O 2.27"]}, {"between": ["intermediate 1", "an intermediate with the bond broken and a new group on the centre"], "is_a_saddle": false, "energy_kJ_per_mol": 4.7, "changing_bonds_ang": ["Si–H 3.02"]}, {"between": ["the products' complex", "a side reaction's product"], "is_a_saddle": true, "energy_kJ_per_mol": 9.6, "changing_bonds_ang": ["Si–H 2.62", "H–H 1.03", "O–H 1.24"]}, {"between": ["the products' complex", "an intermediate with the bond broken and a new group on the centre"], "is_a_saddle": true, "energy_kJ_per_mol": 13.4, "changing_bonds_ang": ["H–H 1.04", "O–H 1.23"]}]}, "starts_in_the_search": 8465, "series": ["Si–H, with SiH₃ or OSiH₃ on the centre, in which what changes is the number of OSiH₃ groups on the centre", "Si(OSiH₃)(SiH₃)₂–H with each etchant"], "structures_ang": {"the separate cluster": ["Si -1.988 0.115 1.607", "O -0.361 0.259 1.408", "Si 0.910 0.146 0.347", "Si 0.977 -1.999 -0.621", "Si 0.717 1.803 -1.314", "H -2.421 -1.257 1.243", "H -2.692 1.095 0.742", "H -2.300 0.384 3.029", "H 2.152 0.371 1.133", "H 2.162 -2.101 -1.514", "H 1.068 -3.056 0.421", "H -0.248 -2.240 -1.430", "H 0.690 3.165 -0.717", "H -0.537 1.604 -2.089", "H 1.871 1.711 -2.247"], "saddle 1": ["Si -3.540 1.276 -2.417", "O -2.419 1.776 -1.333", "Si -1.063 1.184 -0.496", "Si 0.482 0.576 -2.153", "Si -1.796 -0.590 0.839", "H -0.662 2.383 0.277", "O 0.870 0.410 0.824", "N 1.188 1.176 1.978", "O 1.303 -3.669 0.888", "O 2.536 -1.358 0.581", "O 3.634 -0.037 2.683", "H -4.899 1.412 -1.835", "H -3.315 -0.148 -2.784", "H -3.460 2.106 -3.645", "H -0.115 0.719 -3.515", "H 0.912 -0.841 -2.012", "H 1.700 1.430 -2.115", "H -3.263 -0.837 0.687", "H -1.556 -0.331 2.285", "H -1.117 -1.860 0.468", "H 0.392 1.084 2.619", "H 1.187 2.158 1.684", "H 1.774 -2.788 0.748", "H 0.363 -3.458 0.790", "H 1.647 -0.399 0.701", "H 2.943 -1.265 -0.292", "H 3.449 -0.642 1.919", "H 2.825 0.533 2.626"], "intermediate 1": ["Si -3.854 1.443 -0.561", "O -2.428 0.933 -1.152", "Si -0.910 0.381 -0.330", "Si 0.154 2.386 -0.959", "Si -0.871 -1.444 -1.817", "H -1.565 0.336 1.021", "O 0.644 -0.325 0.503", "N 1.051 0.290 1.720", "O 2.973 -1.382 2.793", "O 1.076 -2.941 1.240", "O 2.895 -0.502 -0.989", "H -4.748 1.829 -1.686", "H -4.542 0.384 0.232", "H -3.703 2.627 0.333", "H -0.637 3.591 -0.574", "H 1.532 2.591 -0.419", "H 0.279 2.434 -2.446", "H -2.087 -2.288 -1.622", "H -0.934 -0.951 -3.224", "H 0.299 -2.364 -1.741", "H 0.213 0.368 2.312", "H 1.332 1.255 1.504", "H 3.772 -1.270 2.257", "H 2.322 -0.711 2.428", "H 1.804 -2.707 1.848", "H 0.818 -2.055 0.888", "H 3.053 -1.449 -1.108", "H 2.062 -0.456 -0.452"], "saddle 2": ["Si -0.939 -1.490 -1.598", "O -0.020 -0.123 -1.543", "Si 0.993 0.652 -0.480", "Si -0.139 1.369 1.444", "Si 3.020 -0.464 -0.128", "H 0.602 -1.152 0.778", "O 1.508 2.012 -1.358", "N 0.466 2.921 -1.758", "O -2.416 -2.038 2.758", "O -2.289 2.588 -1.228", "O -0.063 -2.970 2.006", "H -1.952 -1.496 -0.518", "H -0.095 -2.704 -1.499", "H -1.628 -1.483 -2.912", "H -1.489 0.754 1.544", "H 0.647 0.968 2.642", "H -0.312 2.849 1.509", "H 4.185 0.217 -0.767", "H 2.953 -1.841 -0.686", "H 3.300 -0.554 1.329", "H 0.769 3.837 -1.410", "H 0.544 2.974 -2.779", "H -2.463 -1.163 2.345", "H -1.526 -2.409 2.457", "H -2.504 1.653 -1.356", "H -1.312 2.648 -1.393", "H 0.336 -1.902 1.271", "H -0.174 -3.655 1.329"], "the products' complex": ["Si 2.649 2.734 -0.102", "O 1.446 1.758 0.382", "Si 0.511 0.308 -0.139", "Si 2.442 -1.003 -0.567", "Si -0.539 1.630 -1.801", "H -3.075 1.423 0.705", "O -0.348 -1.225 -0.590", "N -1.772 -1.285 -0.489", "O -1.923 -3.686 0.747", "O -0.484 -2.201 2.712", "O -0.251 0.253 1.391", "H 3.219 2.323 -1.415", "H 2.162 4.134 -0.245", "H 3.761 2.743 0.889", "H 3.727 -0.295 -0.284", "H 2.533 -1.452 -1.989", "H 2.473 -2.248 0.257", "H -1.490 0.943 -2.728", "H -1.287 2.785 -1.218", "H 0.508 2.243 -2.675", "H -2.068 -0.596 0.212", "H -2.159 -0.973 -1.386", "H -0.982 -2.768 2.085", "H -1.995 -2.835 0.210", "H -0.396 -1.340 2.245", "H -3.821 1.512 0.823", "H -0.013 1.009 1.947", "H -2.830 -3.889 1.021"], "saddle 3": ["Si 0.654 -2.058 -0.538", "O -0.567 -1.024 -0.195", "Si -0.417 0.777 0.075", "Si -2.698 1.086 -0.645", "Si 0.399 1.285 -2.140", "H -0.268 2.247 0.489", "O 1.375 0.449 0.667", "N 1.482 0.184 2.052", "O 3.863 0.418 -0.374", "O -0.901 0.458 1.923", "O -2.315 -2.057 1.573", "H 1.476 -2.411 0.653", "H 0.044 -3.324 -1.032", "H 1.559 -1.550 -1.599", "H -3.764 0.544 0.269", "H -3.086 2.526 -0.825", "H -3.040 0.459 -1.969", "H 1.865 1.541 -2.365", "H -0.245 2.570 -2.588", "H 0.046 0.317 -3.234", "H 2.083 0.894 2.486", "H 0.222 0.256 2.305", "H 3.800 0.717 -1.293", "H 2.926 0.439 -0.048", "H -1.764 -1.772 0.800", "H 1.916 -0.736 2.188", "H -1.418 -0.362 2.049", "H -3.230 -1.872 1.314"], "intermediate 2": ["Si 1.296 2.075 0.352", "O 0.489 0.807 -0.258", "Si -1.085 -0.002 0.042", "Si -1.865 0.858 -2.120", "Si -2.269 1.855 1.089", "H -2.330 -0.897 0.193", "O -0.394 -1.544 -0.902", "N 0.844 -1.408 -1.534", "O -0.383 -0.625 1.590", "O 2.134 -1.299 1.836", "O 2.543 -3.138 -0.091", "H 2.759 1.851 0.188", "H 0.959 3.341 -0.357", "H 1.017 2.284 1.798", "H -1.049 0.412 -3.312", "H -1.873 2.356 -2.301", "H -3.268 0.481 -2.530", "H -1.758 3.254 0.855", "H -3.670 1.926 0.538", "H -2.502 1.847 2.581", "H 1.514 -2.121 -1.161", "H 1.198 -0.453 -1.307", "H 0.748 -1.509 -2.553", "H -0.992 -1.253 2.002", "H 1.160 -1.044 1.757", "H 2.262 -1.552 2.761", "H 2.424 -2.540 0.696", "H 2.089 -3.961 0.147"], "saddle 4": ["Si -2.201 1.236 1.084", "O -0.963 0.180 1.221", "Si -0.119 -0.711 0.002", "Si 0.882 -2.199 1.652", "Si -1.691 -2.450 -0.563", "H 0.993 -1.539 -1.236", "O 1.377 0.406 0.191", "N 2.287 0.238 -0.849", "O 0.516 2.720 -2.017", "O 1.349 3.057 0.719", "O -0.632 0.367 -1.330", "H -1.783 2.561 0.555", "H -3.297 0.714 0.224", "H -2.759 1.455 2.447", "H 1.550 -1.512 2.812", "H -0.065 -3.155 2.328", "H 1.955 -3.105 1.115", "H -2.474 -2.345 -1.845", "H -0.991 -3.772 -0.671", "H -2.743 -2.675 0.484", "H 2.245 1.039 -1.492", "H 1.744 -0.845 -1.294", "H 0.063 1.861 -1.809", "H 3.236 0.136 -0.473", "H 0.578 3.311 1.248", "H 0.808 3.033 -1.138", "H -1.159 -0.078 -2.006", "H 1.295 2.071 0.638"]}, "run_times": ["search by a learned potential (OrbMol-v2) plus a model of solvation (28 atoms): 586 s on 32 vCPUs (AMD EPYC).", "convergence of saddles, with the descents to their ends, by B3LYP-D4 in C-PCM water, in PySCF, 10 runs (28 atoms): 241 to 1,284 s each on 8 vCPUs (AMD EPYC, Intel Xeon).", "relaxation of the lowest candidates by B3LYP-D4 in C-PCM water, in PySCF, 5 runs (18 to 28 atoms): 230 to 526 s each on 8 vCPUs (AMD EPYC).", "vibrations by B3LYP-D4 in C-PCM water, in PySCF, 8 runs (28 atoms): 383 to 543 s each on 32 vCPUs (AMD EPYC, Intel Xeon).", "def2-TZVPD single points in PySCF, in four functionals in SMD water, and in ωB97M-V also in C-PCM and a vacuum, 16 runs (2 to 28 atoms): 5 to 1,229 s each on 4 vCPUs (AMD EPYC, Intel Xeon).", "search by a learned potential (OrbMol-v2) plus a model of solvation, 3 runs (13 to 18 atoms): 149 to 263 s each on 16 vCPUs (AMD EPYC).", "relaxation of the lowest candidates by B3LYP-D4 in C-PCM water, in PySCF, 4 runs (2 to 15 atoms): 12 to 197 s each on 4 vCPUs (AMD EPYC).", "vibrations by B3LYP-D4 in C-PCM water, in PySCF, 2 runs (15 to 18 atoms): 179 to 262 s each on 16 vCPUs (AMD EPYC, Intel Xeon).", "vibrations by B3LYP-D4 in C-PCM water, in PySCF, 3 runs (2 to 13 atoms): 4 to 181 s each on 4 vCPUs (AMD EPYC).", "search by a learned potential (OrbMol-v2) plus a model of solvation, 2 runs (2 to 5 atoms): 13 to 72 s each on 4 vCPUs (AMD EPYC)."]}